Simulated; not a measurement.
{"material": "amorphous SiO₂/largely crystalline HfO₂ with an oxide layer of Tl, at 10.9×10¹⁴ cations/cm²", "family": "thinner and thicker dipole layers between amorphous silica and largely crystalline hafnia", "design": {"dopant": "Tl", "codopant": null, "share": 50, "cations": 12}, "added_cations_1e14_per_cm2": {"Tl": 10.88}, "method": "Learned potentials made this structure. NEP89 quenched the two films, and PET-MAD relaxed them, and then, with every mass set to 25 u, melted the middle of the stack at 5000 K, held it at 3200 K for 4.5 ps, cooled it to 1400 K in 9 ps and then to 100 K, and relaxed it. r²SCAN at 500 eV (PAW, Γ point, dipole correction) then relaxed it for up to 12 steps, towards 0.12 eV/Å. Atoms tagged 0 stayed where the potentials put them, and those tagged 2 moved as one body. The undoped stacks' and crystalline oxides' values were calculated beforehand in the DFT code, with the same PAW files. A threshold shift is the vacuum step of a blank, which is the same stack with a layer of HfO₂, less this stack's. The blank's layer has as many cations as this one. What HSE06 adds to the blank is taken from a blank with eight. No cell was tested for whether bonds still join the silica to the hafnia.", "check_against_measurements": {"summary": "At these doses this method failed its check, on La, Al and Y. With 4 cations their shifts from the blank were 0.165 V off (root mean square), where predicting no shift gives 0.166, and with 12 they were 0.37 V off, against 0.29. From the stack with no layer, which wasn't the check's zero, they were 0.05 and 0.20 V off. At both doses the three came out in the measured order, and differences between them were 0.04 and 0.31 V off, against 0.26 and 0.47 for predicting none. The measured values were interpolated or scaled from other doses. The other elements, and the gap, thickness and energy, are unchecked.", "properties": {}}, "limits": "There is no silicon channel, gate metal or fixed charge, and the layer was put at the interface by hand. The potentials have no explicit long-range electrostatics. PET-MAD's energies favour large dipoles more than r²SCAN's do, so it probably exaggerates differences between layers. The slab's free faces can set its gap. The melt's height is fixed by an assumed volume for each oxide, which the added thickness mostly repeats.", "zero_of_the_shifts": "The blank only adds HfO₂ to HfO₂, which should shift nothing, yet its vacuum step lies 0.41 ± 0.05 V from that of the stack with no layer, for an unknown cause. So the zero of these shifts is unsure by about that much, and those from the blank were mostly more negative than the measured ones.", "cells": 119, "threshold_shift_V": {"mean": -1.462, "standard_error": 0.076}, "added_thickness_angstrom": {"mean": 4.061, "standard_error": 0.03}, "slab_gap_r2SCAN_plus_HSE06_opening_eV": {"mean": 3.145, "standard_error": 0.048}, "energy_per_cation_from_crystalline_oxide_eV": {"mean": -0.49, "standard_error": 0.022}, "single_cells_shifts_V": [-1.36, -1.27, -0.54, 0.61, -2.4, -1.67, -1.37, -1.33, -0.87, -1.38, -1.93, -2.52, -1.45, -0.93, -0.77, -0.89, -1.4, -2.2, -1.8, -1.24, -1.2, -1.91, -1.41, -1.07, -0.44, -1.9, -0.24, -2.53, -1.15, -0.82, -1.57, -2.05, -1.66, -2.51, -0.72, -0.84, -2.31, -1.37, -2.34, -2.21, -0.76, -2.08, -2.13, 0.28, -1.37, -1.42, -1.37, -2.51, -1.62, -2.83, -1.9, -1.36, -1.9, -2.12, -2.25, -3.39, -0.01, -0.58, -1.15, -1.41, -1.28, -0.91, -2.44, -0.38, -1.99, -0.5, -0.3, -2.43, -0.12, -1.1, -1.8, -1.89, -1.56, -1.32, -2.28, -0.64, -1.5, -0.2, -2.92, -1.77, -0.73, -3.22, -1.2, -1.01, -1.39, -2.26, -2.41, -3.61, -1.82, -2.86, -2.01, -1.61, -1.17, 0.11, -2.93, -0.88, -2.46, -1.32, -0.97, -1.38, -0.16, -1.8, -2.12, -1.29, -2.32, -0.74, -1.34, -0.17, -1.74, -1.35, -0.78, -0.77, 0.53, -2.8, -2.03, -0.49, -1.43, -0.81, -1.14], "report": "Means over 119 cells, each ± its standard error. Learned potentials melted, quenched and relaxed them, and r²SCAN relaxed their middles further.\nLeft out: 9 because an atom of the melt reached an outer face.\nThreshold shift from the blank: −1.46 ± 0.08 V. Single cells scatter by 0.83 V, with quartiles of −2.04, −1.38 and −0.88 V.\nThat is a dipole of −0.36 ± 0.02 D for each added cation, counted positive where the hafnia's side is positive.\nFrom the stack with no layer, the shift would be −1.04 ± 0.08 V. At this dose that zero came nearer the measurements, on the three elements that were compared.\nFormal ionic charges on the same atoms, with no electronic screening, would give −6.94 ± 0.49 V from the blank.\nIn 4 of the cells, HSE06 at fixed atoms moves the shift by −0.07 ± 0.01 V. That isn't included.\nNo measured shift was compared for Tl.\nTl: effective coordination number 2.9, with Tl–O bonds of 2.54 Å. Of its oxygens, 43% also bind Si and 61% Hf. Its depths have a standard deviation of 2.3 Å.\nAgainst the stack with no layer, Si–O–Si bridges change by +1.2 ± 0.2 a cell, and oxygens on just one Si by −2.2 ± 0.3. Against the blank, whose HfO₂ itself opens about two bridges, they change by +3.6 ± 0.2 and −7.1 ± 0.3.\nThickness added to the stack with no layer: +4.06 ± 0.03 Å. The melt was held 3.83 Å taller, by an assumed 35.2 Å³ for each added cation with its oxygen, so this thickness mostly repeats an input.\nGap of the whole slab: 3.14 ± 0.05 eV, against 5.09 in the blank. It is r²SCAN's mean of 2.58 eV, plus the 0.56 eV that HSE06 adds in 4 of the cells.\nIn r²SCAN the highest filled state lies 59% on O, 37% on Tl, with 6% in the two unmelted outer layers. In r²SCAN the lowest empty state lies 65% on Tl, 29% on O, with 4% in the two unmelted outer layers. A state's shares are as the DFT code divides it among the atoms, and another division would give other shares.\nEnergy to take in a cation from Tl₂O (space group 166, at its PBEsol structure): −0.49 ± 0.02 eV. It includes what the fast quench leaves in the glass.\nThe blank's layer has as many cations as this one. What HSE06 adds to the blank is taken from a blank with eight. No cell was tested for whether bonds still join the silica to the hafnia.\nr²SCAN's root mean square force on the melted atoms was 0.29 eV/Å before it relaxed them. The largest force left in a cell has a median of 0.11 eV/Å, and is at most 1.74.", "run_times": ["melt and quench of 2 cells with the learned potential PET-MAD, 64 runs (162 atoms): 2,665 to 5,609 s each on 4 vCPUs (AMD EPYC, Intel Xeon).", "r²SCAN relaxation, 119 runs (162 atoms): 107 to 829 s each on 16 vCPUs (AMD EPYC, Intel Xeon).", "HSE06 single point, 4 runs (162 atoms): 426 to 900 s each on 16 vCPUs (AMD EPYC, Intel Xeon)."]}